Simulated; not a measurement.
{"material": "amorphous Al₀.₆Si₀.₄O₁.₇ on monolayer MoTe₂", "family": "amorphous insulators on monolayer channels", "design": {"channel": "MoTe2", "host": "Al", "guest": "Si", "share": 0.4, "nitrogen": 0}, "what": "one cell of amorphous Al₀.₆Si₀.₄O₁.₇", "formula": "Al26O73Si17", "method": "Quenched from the melt with the learned potential PET-MAD, which also gave the vibrations, and relaxed with its cell in r²SCAN (our DFT code). The gap with vibrations is from one snapshot, so its difference from the gap at rest is noisy. A gap is at Γ. It passes over one filled level for every 20 anions, and up to as many empty ones that are spread over fewer than ten atoms. The optical permittivity is from r²SCAN in VASP.", "check_against_measurements": {"summary": "This method failed its check, against 20 barriers for holes by photoemission on MoS₂ and WS₂ of one or more layers. A change of insulator was 1.31 eV off (root mean square), where 0.5 was allowed and predicting no change gives 1.28. The values were 1.0 eV off, and the worst, one each of TiO₂ and ZnO, 2.5 eV. Three changes of channel on silica were 0.95 eV off, against 0.57. Six conduction edges by internal photoemission were from 0.4 eV too low to 1.4 eV too high. These figures are from before hydrogen was tethered to the anions in the melt. The channel's gap, which the barrier for electrons subtracts, is unchecked, as are the density, the permittivity and the bonds.", "properties": {}}, "caveats": ["By our own rule, a cell is partly crystallised if its cations' strongest Bragg peak is over half a perfect crystal's. Glassy ones have 0.15 to 0.4 of it, and some lie between.", "The hybrid's gaps of these glasses can miss those of real films by about 2 eV either way. Silica's is 9.9 eV against a measured 8.9 (Afanas'ev and Stesmans, 2000)."], "quench_ps": 14.1, "partly_crystallised": false, "density_g_cm3": 2.431, "optical_permittivity_zz": 2.325, "gap_ev": {"r2scan": 4.564, "hse06": 5.659, "dielectric_dependent_pbe0": 8.269, "dielectric_dependent_pbe0_with_vibrations": 7.881}, "cations": {"Al": {"anions_around": 4.154, "median_bond_angstrom": 1.777}, "Si": {"anions_around": 4.0, "median_bond_angstrom": 1.615}}, "largest_force_left_ev_angstrom": 0.048, "structure_from_learned_potential": {"lattice_angstrom": [[11.684, 0.0, 0.0], [0.0, 11.684, 0.0], [0.0, 0.0, 11.684]], "sites_fractional": [["O", 0.4126, 0.7819, 0.0888], ["O", 0.0151, 0.1085, 0.7729], ["O", 0.0263, 0.9696, 0.0886], ["O", 0.5939, 0.3012, 0.0518], ["Al", 0.2733, 0.2811, 0.6086], ["O", 0.804, 0.1305, 0.7197], ["O", 0.2283, 0.0712, 0.9352], ["Al", 0.047, 0.4204, 0.1815], ["Si", 0.1022, 0.0696, 0.6728], ["Al", 0.6837, 0.9328, 0.4844], ["O", 0.378, 0.2425, 0.1133], ["Al", 0.1028, 0.0235, 0.4354], ["Al", 0.1461, 0.7756, 0.3584], ["O", 0.425, 0.0337, 0.7415], ["Al", 0.8627, 0.7908, 0.6089], ["O", 0.8522, 0.2577, 0.4171], ["Al", 0.8929, 0.0387, 0.0325], ["Si", 0.9296, 0.6504, 0.2743], ["Al", 0.1452, 0.8343, 0.8006], ["Al", 0.6941, 0.5408, 0.6185], ["O", 0.4359, 0.8271, 0.66], ["O", 0.0704, 0.9146, 0.3308], ["O", 0.8158, 0.8529, 0.7464], ["O", 0.8052, 0.6281, 0.3307], ["Al", 0.7474, 0.9997, 0.7539], ["Si", 0.1247, 0.7019, 0.5971], ["O", 0.5612, 0.2274, 0.6793], ["O", 0.6274, 0.7969, 0.4187], ["O", 0.8219, 0.9448, 0.1485], ["O", 0.3911, 0.1989, 0.5304], ["O", 0.2805, 0.363, 0.9448], ["Al", 0.2935, 0.9976, 0.8284], ["O", 0.9877, 0.156, 0.0094], ["Si", 0.5419, 0.4637, 0.4121], ["Si", 0.4845, 0.9496, 0.6357], ["O", 0.5042, 0.3857, 0.5225], ["Si", 0.381, 0.3577, 0.8539], ["Si", 0.8815, 0.8412, 0.8747], ["O", 0.0668, 0.3608, 0.0361], ["O", 0.1785, 0.9652, 0.7315], ["O", 0.8201, 0.8938, 0.5108], ["O", 0.2498, 0.0211, 0.4572], ["O", 0.6164, 0.1944, 0.465], ["O", 0.2026, 0.7237, 0.7156], ["O", 0.9826, 0.3031, 0.2421], ["Al", 0.7584, 0.0625, 0.2299], ["Si", 0.129, 0.4762, 0.4845], ["O", 0.9564, 0.2779, 0.6348], ["O", 0.9186, 0.2937, 0.8524], ["O", 0.4182, 0.632, 0.7959], ["O", 0.7502, 0.1105, 0.059], ["O", 0.2933, 0.8481, 0.8591], ["Si", 0.3501, 0.8491, 0.192], ["Al", 0.7785, 0.804, 0.1018], ["O", 0.7712, 0.6717, 0.5766], ["O", 0.6293, 0.5584, 0.748], ["Si", 0.9577, 0.2052, 0.3318], ["O", 0.8317, 0.7575, 0.9698], ["O", 0.462, 0.8748, 0.2796], ["O", 0.906, 0.7693, 0.1945], ["O", 0.5188, 0.0839, 0.0498], ["Al", 0.7249, 0.2614, 0.1018], ["Al", 0.8956, 0.3615, 0.531], ["O", 0.9783, 0.5485, 0.1959], ["Al", 0.6402, 0.0198, 0.9908], ["O", 0.038, 0.0117, 0.5678], ["O", 0.2193, 0.3735, 0.5087], ["O", 0.6303, 0.0506, 0.8441], ["O", 0.7684, 0.4245, 0.5702], ["O", 0.4507, 0.2274, 0.8942], ["O", 0.2109, 0.4126, 0.1909], ["O", 0.9017, 0.0838, 0.2757], ["O", 0.7097, 0.2049, 0.2427], ["O", 0.1238, 0.5648, 0.5911], ["Al", 0.5494, 0.7577, 0.0442], ["Al", 0.2899, 0.4773, 0.3015], ["Al", 0.5246, 0.1434, 0.7897], ["Si", 0.4887, 0.2178, 0.0349], ["O", 0.6288, 0.9608, 0.6324], ["O", 0.3921, 0.1268, 0.3188], ["Al", 0.9676, 0.9164, 0.2199], ["Si", 0.5946, 0.8505, 0.2924], ["O", 0.4848, 0.4437, 0.8787], ["Al", 0.2275, 0.3125, 0.0735], ["O", 0.003, 0.7548, 0.6338], ["Al", 0.1253, 0.0769, 0.0406], ["O", 0.1906, 0.7709, 0.4996], ["O", 0.1855, 0.1748, 0.1382], ["O", 0.1878, 0.5443, 0.3776], ["Al", 0.7137, 0.6686, 0.4359], ["Si", 0.3689, 0.0817, 0.4451], ["O", 0.0169, 0.829, 0.8666], ["Al", 0.3201, 0.117, 0.1895], ["O", 0.1958, 0.1664, 0.6528], ["O", 0.0017, 0.4342, 0.4574], ["O", 0.2994, 0.9734, 0.1563], ["O", 0.6037, 0.5722, 0.4799], ["O", 0.0212, 0.695, 0.3643], ["O", 0.841, 0.9742, 0.9066], ["O", 0.4312, 0.4915, 0.3337], ["Si", 0.9183, 0.2053, 0.7426], ["O", 0.6434, 0.8744, 0.0147], ["O", 0.8438, 0.332, 0.0565], ["O", 0.6468, 0.7687, 0.1899], ["Al", 0.7048, 0.2754, 0.3759], ["Si", 0.5314, 0.5718, 0.8446], ["Al", 0.3503, 0.75, 0.7542], ["O", 0.2554, 0.7733, 0.2564], ["O", 0.0702, 0.1614, 0.3922], ["O", 0.6392, 0.4018, 0.3387], ["Si", 0.5264, 0.2525, 0.5507], ["O", 0.5746, 0.6427, 0.957], ["O", 0.4655, 0.996, 0.5054], ["O", 0.3449, 0.3386, 0.7248], ["O", 0.6678, 0.9731, 0.3223], ["Si", 0.9544, 0.2924, 0.9854]]}, "structure_after_r2scan": {"lattice_angstrom": [[11.45, -0.051, 0.032], [-0.051, 11.862, -0.203], [0.032, -0.203, 11.809]], "sites_fractional": [["O", 0.4053, 0.7867, 0.0837], ["O", 0.0139, 0.1085, 0.7701], ["O", 0.03, 0.9672, 0.0868], ["O", 0.5963, 0.2981, 0.0553], ["Al", 0.2715, 0.2804, 0.6128], ["O", 0.7998, 0.1296, 0.7224], ["O", 0.2319, 0.0759, 0.9349], ["Al", 0.0478, 0.4194, 0.1837], ["Si", 0.1014, 0.0681, 0.6696], ["Al", 0.6845, 0.9304, 0.4811], ["O", 0.3788, 0.2418, 0.1161], ["Al", 0.0989, 0.0275, 0.4318], ["Al", 0.1426, 0.782, 0.3567], ["O", 0.425, 0.0374, 0.737], ["Al", 0.8651, 0.7935, 0.6055], ["O", 0.8516, 0.2568, 0.4205], ["Al", 0.8941, 0.0353, 0.0366], ["Si", 0.926, 0.65, 0.2667], ["Al", 0.1468, 0.8374, 0.792], ["Al", 0.6965, 0.5464, 0.6189], ["O", 0.4402, 0.8302, 0.6555], ["O", 0.064, 0.9156, 0.3294], ["O", 0.8156, 0.8565, 0.7427], ["O", 0.799, 0.6327, 0.3251], ["Al", 0.7461, 0.999, 0.7516], ["Si", 0.1301, 0.7042, 0.5917], ["O", 0.5617, 0.2291, 0.6818], ["O", 0.6233, 0.7955, 0.4144], ["O", 0.8242, 0.941, 0.1495], ["O", 0.3903, 0.199, 0.5321], ["O", 0.2864, 0.3625, 0.953], ["Al", 0.2941, 0.0018, 0.8256], ["O", 0.9897, 0.1502, 0.0102], ["Si", 0.5432, 0.4592, 0.4193], ["Si", 0.484, 0.9528, 0.6316], ["O", 0.5058, 0.3843, 0.5281], ["Si", 0.3837, 0.3582, 0.8573], ["Si", 0.8804, 0.8441, 0.8706], ["O", 0.0691, 0.3537, 0.0407], ["O", 0.1781, 0.9677, 0.728], ["O", 0.8214, 0.8891, 0.5075], ["O", 0.2491, 0.0209, 0.4495], ["O", 0.6168, 0.1934, 0.4685], ["O", 0.2102, 0.7294, 0.7072], ["O", 0.9872, 0.3076, 0.2508], ["Al", 0.7578, 0.0597, 0.2309], ["Si", 0.1284, 0.4724, 0.491], ["O", 0.9516, 0.2781, 0.6421], ["O", 0.9179, 0.2879, 0.8599], ["O", 0.4222, 0.6412, 0.7994], ["O", 0.7488, 0.104, 0.0647], ["O", 0.2961, 0.8561, 0.853], ["Si", 0.3454, 0.8542, 0.189], ["Al", 0.7764, 0.8032, 0.0953], ["O", 0.773, 0.6741, 0.5736], ["O", 0.6336, 0.5668, 0.749], ["Si", 0.9593, 0.2087, 0.3329], ["O", 0.8293, 0.7608, 0.9617], ["O", 0.4593, 0.8768, 0.277], ["O", 0.9057, 0.7632, 0.1845], ["O", 0.5143, 0.0843, 0.043], ["Al", 0.7238, 0.2537, 0.1103], ["Al", 0.8918, 0.3572, 0.539], ["O", 0.9739, 0.5442, 0.1922], ["Al", 0.6385, 0.0174, 0.9885], ["O", 0.0361, 0.0111, 0.5637], ["O", 0.2198, 0.3742, 0.5195], ["O", 0.6283, 0.0478, 0.8439], ["O", 0.7661, 0.426, 0.5767], ["O", 0.4555, 0.2313, 0.8941], ["O", 0.2129, 0.411, 0.1915], ["O", 0.9023, 0.0926, 0.2699], ["O", 0.702, 0.1982, 0.2467], ["O", 0.1248, 0.5695, 0.5905], ["Al", 0.5452, 0.7599, 0.0436], ["Al", 0.2896, 0.471, 0.305], ["Al", 0.5284, 0.145, 0.7889], ["Si", 0.4883, 0.2168, 0.0333], ["O", 0.631, 0.9635, 0.6285], ["O", 0.3967, 0.1282, 0.32], ["Al", 0.9713, 0.9065, 0.211], ["Si", 0.5931, 0.8484, 0.2902], ["O", 0.4864, 0.4495, 0.8745], ["Al", 0.2292, 0.3086, 0.0763], ["O", 0.0082, 0.7609, 0.631], ["Al", 0.1295, 0.0745, 0.0423], ["O", 0.1942, 0.768, 0.4923], ["O", 0.1853, 0.174, 0.1419], ["O", 0.1826, 0.5324, 0.3807], ["Al", 0.7107, 0.6697, 0.4358], ["Si", 0.3704, 0.0831, 0.4436], ["O", 0.0184, 0.833, 0.862], ["Al", 0.3221, 0.1191, 0.1922], ["O", 0.1953, 0.1641, 0.6492], ["O", 0.9985, 0.4301, 0.469], ["O", 0.297, 0.9773, 0.157], ["O", 0.6035, 0.5713, 0.4836], ["O", 0.0198, 0.6966, 0.3556], ["O", 0.8394, 0.974, 0.9088], ["O", 0.4314, 0.4853, 0.3417], ["Si", 0.9162, 0.2043, 0.7461], ["O", 0.6391, 0.8757, 0.0151], ["O", 0.8454, 0.3221, 0.0664], ["O", 0.6437, 0.7688, 0.1844], ["Al", 0.7032, 0.2711, 0.3781], ["Si", 0.5339, 0.5765, 0.8457], ["Al", 0.3575, 0.7555, 0.7521], ["O", 0.2487, 0.7798, 0.2512], ["O", 0.0709, 0.164, 0.3951], ["O", 0.642, 0.3972, 0.3455], ["Si", 0.5274, 0.2533, 0.5551], ["O", 0.5767, 0.643, 0.9614], ["O", 0.4656, 0.9977, 0.5039], ["O", 0.3416, 0.3362, 0.7312], ["O", 0.6701, 0.9686, 0.3235], ["Si", 0.9551, 0.2839, 0.9908]]}, "run_times": ["r²SCAN and HSE06 on the channel in our DFT code, 2 runs (3 to 12 atoms): 17 to 235 s each on 16 vCPUs (AMD EPYC, Intel Xeon).", "melt, quench and vibrations of the glass with PET-MAD, 6 runs (116 atoms): 2,317 to 2,415 s each on 4 vCPUs (AMD EPYC).", "r²SCAN relaxation of the glass in our DFT code, 6 runs (116 atoms): 118 to 211 s each on 16 vCPUs (AMD EPYC, Intel Xeon).", "levels of the glass in our DFT code, once with HSE06 and twice with dielectric-dependent PBE0, 6 runs (116 atoms): 167 to 314 s each on 16 vCPUs (AMD EPYC, Intel Xeon).", "melt and quench of the film with PET-MAD, 16 runs (174 atoms): 2,805 to 3,688 s each on 4 vCPUs (AMD EPYC).", "relaxation of the sheet on the film with PET-MAD and D3, 16 runs (210 atoms): 420 to 1,103 s each on 4 vCPUs (AMD EPYC, Intel Xeon).", "r²SCAN+rVV10 relaxation of the stack in our DFT code, 16 runs (210 atoms): 87 to 347 s each on 16 vCPUs (AMD EPYC, Intel Xeon)."]}